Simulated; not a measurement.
{"formula": "Y2Pd7Al12", "space_group": "P-6", "property": "plasma frequency and Fermi velocity", "method": {"name": "r²SCAN", "program": "The DFT code and BoltzTraP2 26.3.1", "known_error": "In our tests on 28 metals, its plasma frequencies missed the measured ones by 13% in the median and were mostly too high, most of all in the magnets Fe and FeSn, at 1.7 and 2.6 times the measured."}, "notes": ["BoltzTraP2 interpolated the bands from 81 irreducible k-points. The sums over the Fermi surface are at 300 K, without spin–orbit coupling. The plasma frequency is Drude's, unscreened. All electrons are taken to have one mean free path λ, which isn't calculated. Correlations that make electrons heavier are left out."], "values": {"plasma_frequency_eV": 3.46, "rms_fermi_velocity_1e5_m_per_s": 6.15, "resistivity_times_mean_free_path_1e-16_ohm_m2": 26.8, "lowest_plasma_frequency_eV": 2.08, "highest_plasma_frequency_eV": 5.22, "resistivity_times_mean_free_path_along_best_axis_1e-16_ohm_m2": 12.3, "resistivity_times_mean_free_path_along_worst_axis_1e-16_ohm_m2": 65.2}, "structure": {"cell": {"a": 9.824, "c": 4.175}, "sites": [["Y", "1a", 0, 0, 0], ["Y", "1d", "1/3", "2/3", 0.5], ["Pd", "1e", "2/3", "1/3", 0], ["Pd", "3j", 0.0199, 0.4631, 0], ["Pd", "3k", 0.2445, 0.2387, 0.5], ["Al", "3j", 0.1545, 0.7675, 0], ["Al", "3j", 0.3733, 0.2034, 0], ["Al", "3k", 0.0151, 0.2815, 0.5], ["Al", "3k", 0.5448, 0.4126, 0.5]], "relaxed_in": "r²SCAN", "starting_structure": "a calculated one from the Alexandria database"}, "ground_state": {"method": "r²SCAN", "program": "dft", "energy_above_hull_meV_per_atom": 31, "magnetic_order": "none"}, "notes_on_the_results": {"notes": ["The plasma frequency is 2.08 eV in the ab plane and 5.22 along c, with a root mean square of 3.46. On their own k-mesh, these sums have 0.20 states per eV and atom at the Fermi level.", "The resistivity times λ is 65.2 × 10⁻¹⁶ Ω m² in the ab plane and 12.3 along c, with a harmonic mean of 26.8."]}, "run_times": {"this_property": ["r²SCAN single point with band energies, 3 runs (21 atoms, 160 k-points): from 13 s (bands at 30 k-points) to 42 s (bands at 320 k-points) on 16 vCPUs (AMD EPYC), summing to 69 s.", "BoltzTraP2, band interpolation and Boltzmann transport, 2 runs (21 atoms): 3 s (10 bands, 30 irreducible k-points) and 4 s (9 bands, 81 irreducible k-points) on 4 vCPUs (AMD EPYC).", "Together these used 19 vCPU-minutes."]}}